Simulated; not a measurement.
{"formula": "Y8Pd2Pt", "space_group": "C2/m", "property": "relaxed structure and formation energy", "method": {"name": "r²SCAN", "program": "dft", "known_error": "On alloys and other crystals with few anions or none in our tests, it missed measured formation enthalpies by 0.05 eV per atom and volumes by 1.5% on average. Its competing phases and elements may have used any of our builds. Put on one zero, their energies agreed within 0.13 meV per atom in nine of ten, but about one magnetic run in fifty ended in another state."}, "notes": ["The values with spin–orbit coupling rest on a further run, with no atom moved and the spins started along c. All the others leave it out.", "The hull is built from a list of measured and predicted phases of these elements, in the same method. Most of those were relaxed by a learned potential and then loosely by DFT, which in a few left the potential's cell as it was.", "In our tests the cohesive energies of 22 transition metals missed by 0.4 eV per atom on average, and a compound carries its elements' errors in proportion.", "The states at the Fermi level are averaged over about 0.1 eV.", "A label such as Y1 counts that element's sites, in the structure's order.", "The formation energy is relative to hcp Y (ferromagnetic in r²SCAN, unlike the real metal; the moments lower that metal by about 40 meV per Y atom), fcc Pd (ferromagnetic in r²SCAN, unlike the real metal; the moments lower that metal by about 10 meV per Pd atom) and fcc Pt.", "Our list of phases has no other structure of this formula, so none was compared."], "caution": "Some of these results are doubtful; see the notes after them.", "structure": {"cell": {"a": 17.538, "b": 5.125, "c": 6.744, "beta": 105.67}, "sites": [["Y", "4i", 0.0896, 0, 0.4418], ["Y", "4i", 0.1668, 0, 0.9775], ["Y", "4i", 0.2956, 0, 0.6748], ["Y", "4i", 0.4656, 0, 0.21], ["Pd", "4i", 0.3132, 0, 0.2744], ["Pt", "2a", 0, 0, 0]], "relaxed_in": "r²SCAN", "before_relaxation": {"source": "a calculated one from the Alexandria database", "space_group": "C2/m", "cell": {"a": 17.582, "b": 5.103, "c": 6.754, "beta": 104.74}, "sites": [["Y", "4i", 0.0895, 0, 0.4454], ["Y", "4i", 0.1659, 0, 0.9786], ["Y", "4i", 0.2951, 0, 0.6728], ["Y", "4i", 0.4666, 0, 0.2138], ["Pd", "4i", 0.3123, 0, 0.2689], ["Pt", "2a", 0, 0, 0]]}}, "values": {"formation_energy_eV_per_atom": -0.559, "energy_above_hull_meV_per_atom": 63, "cohesive_energy_eV_per_atom": 4.82, "band_gap_eV": 0.0, "states_at_fermi_level_per_eV_per_atom": 0.9, "unenhanced_sommerfeld_coefficient_mJ_per_K2_per_mol_of_atoms": 2.11, "density_g_per_cm3": 6.37, "volume_Å3_per_atom": 26.53, "magnetic_order": "ferromagnetic", "kind_of_order_is_decided_in_this_method": true, "net_moment_μB_per_formula_unit": 0.66, "formation_energy_with_spin_orbit_eV_per_atom": -0.556, "band_gap_with_spin_orbit_eV": 0.0, "states_at_fermi_level_with_spin_orbit_per_eV_per_atom": 0.89, "dimensions_of_bonding": 3, "is_polar": false, "nearest_neighbours_Å": {"Y–Pd": 2.8, "Y–Pt": 2.97}, "neighbours": {"Y1": "1 Pt at 2.97 Å, 2 Pd at 3.37 Å and 10 Y at 3.44 to 3.77 Å", "Y2": "3 Pd (1 at 2.80 and 2 at 3.15 Å), 1 Pt at 2.97 Å and 9 Y at 3.42 to 3.83 Å", "Y3": "3 Pd (1 at 2.80 and 2 at 3.27 Å) and 8 Y at 3.42 to 3.56 Å", "Y4": "1 Pd at 2.82 Å, 2 Pt at 3.07 Å and 8 Y at 3.37 to 3.77 Å", "Pd": "9 Y at 2.80 to 3.37 Å", "Pt": "8 Y (4 at 2.97 and 4 at 3.07 Å) [cube]"}, "lowest_mixture_of_other_formulas": [{"formula": "Y3Pd", "space_group": "Pnma", "share_of_atoms": 0.727, "formation_energy_eV_per_atom": -0.481, "structure_is_from": "the Materials Project"}, {"formula": "Y2Pt", "space_group": "Pnma", "share_of_atoms": 0.273, "formation_energy_eV_per_atom": -0.998, "structure_is_from": "the Materials Project"}], "energy_above_that_mixture_meV_per_atom": 63}, "notes_on_the_results": {"notes": ["DFT reaches this structure both by itself and after a learned potential has taken the relaxation's first steps. No distortion of lower symmetry was looked for, except any that an order of spins or orbitals brings, so the crystal may be unstable against one.", "DFT often gives a metal weak moments that the real one lacks, so this one's may not be real."]}, "run_times": {"relaxation_and_ground_state": ["The learned potential PET-MAD, first guess at the structure, which DFT may not use (11 atoms): 15 s on 4 vCPUs (AMD EPYC).", "r²SCAN single point, 2 runs (11 atoms, 36 k-points, spin-polarised): 30 to 31 s each on 4 vCPUs (AMD EPYC).", "r²SCAN single point, 13 runs (11 atoms): from 8 s (196 k-points, light settings) to 43 s (320 k-points, spin-polarised) on 16 vCPUs (AMD EPYC), summing to 5.5 min.", "r²SCAN relaxation, 3 runs (11 atoms, spin-polarised): from 22 s (64 k-points, 4 steps) to 58 s (144 k-points, 8 steps) on 16 vCPUs (AMD EPYC), summing to 1.8 min.", "r²SCAN single point with band energies (11 atoms, 320 k-points, bands at 233 k-points, spin-polarised): 62 s on 16 vCPUs (AMD EPYC).", "r²SCAN single point with density of states (11 atoms, 72 k-points, 576-point k-mesh for the density of states, spin-polarised): 30 s on 16 vCPUs (AMD EPYC).", "r²SCAN+SOC single point with density of states (11 atoms, 72 k-points, 576-point k-mesh for the density of states): 2.1 min on 16 vCPUs (AMD EPYC).", "Together these used 3.0 vCPU-hours."]}}